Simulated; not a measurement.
{"formula": "BiMg2O2(PO4)", "space_group": "Pnma", "property": "point defect", "of": {"defect": "Ho on Bi's site"}, "method": {"name": "HSE06 supercell at one k-point, with the atoms held where r²SCAN left them after a search in PBEsol, and corrected for its size, with the 4f electrons of Ho held in the core, as many as Ho³⁺ has", "program": "VASP 6.6.1, with our DFT code for the band gap and the permittivities, and pydefect 0.10.1 for the correction", "known_error": "This sort of defect wasn't checked systematically, but donors' levels deeper than 0.1 eV were 0.3 eV from measured ones on average, and anion vacancies' 0.5 eV; any level at which the 4f shell of Ho gains or loses an electron is missing, and so is any charge that needs one; it binds localised holes less deeply than our study in r²SCAN, by up to 2 eV in the widest gaps."}, "notes": ["Charges from +2 to −2 were calculated, in a supercell of 80 atoms whose images lie 9.4 Å apart. There, at one mean-value k-point, away from Γ, VASP relaxed 14 defect structures with PBEsol, and then, with r²SCAN, the best at each charge that the defect held. A relaxation stops, often at its first step in the second functional, once it is predicted to gain under 4 meV more in the first or 8 meV in the second, and that gain is counted. One that runs out of steps may have up to 50 meV left. The size correction (after Kumagai and Oba) uses a static permittivity of 7.6 to 16.2 by axis.", "An electron that might trap itself beside it wasn't sought.", "The remaining notes are on the crystal's structure and ground state.", "With spin–orbit coupling a gap in r²SCAN is usually too narrow, so it needn't be nearer the real one than the gap without."], "caution": "Some of these results are doubtful; see the notes after them.", "values": {"stable_charges": null, "transition_levels": null}, "structure": {"cell": {"a": 11.901, "b": 5.286, "c": 7.808}, "sites": [["Bi", "4c", 0.0971, 0.25, 0.0088], ["Mg", "4c", 0.4011, 0.25, 0.1906], ["Mg", "4c", 0.4058, 0.25, 0.7984], ["P", "4c", 0.1983, 0.25, 0.4823], ["O", "4c", 0.2551, 0.25, 0.3068], ["O", "4c", 0.284, 0.25, 0.6274], ["O", "8d", 0.0045, 0.5019, 0.8281], ["O", "8d", 0.1245, 0.0077, 0.4946]], "relaxed_in": "r²SCAN", "starting_structure": "a calculated one from the Materials Project"}, "ground_state": {"method": "r²SCAN", "program": "our DFT code", "energy_above_hull_meV_per_atom": 0, "magnetic_order": "none"}, "notes_on_the_results": {"notes": ["VASP then ran HSE06 on three of the defect's structures and on the perfect cell, with the atoms held. Those are the states that were stable in r²SCAN or might become so, and the hybrid hasn't tested any other charge. The valence-band top is the perfect cell's highest level, moved by r²SCAN's step from its k-point to the true top, and the gap of 5.1 eV is HSE06's by our DFT code. These values leave out spin–orbit coupling, which narrows the ground state's gap by 0.45 eV.", "Its levels in HSE06 aren't settled, since the study in r²SCAN, with self-interaction taken out, traps a hole on it, and the hybrid binds it less than that study does, and by under 0.6 eV if at all, on a structure from that study.", "Counting from the valence-band top, the study from r²SCAN's energies, in the same gap, has (+2/+1) unsettled at 0.07 eV; (+1/0) at 1.02 eV. That study's energy at a charge of +1 isn't plain r²SCAN's, whose self-interaction tends to spread a carrier. The trapped hole's energy is taken from its orbital, as calculated in the same structure without that carrier.", "These further numbers aren't settled. By HSE06's own states, at +2, +1 and 0, the metastable (+1/0) lies 0.46 eV above the valence-band top, and (+2/0) lies 0.68 eV above the valence-band top.", "The remaining notes are on the crystal's structure and ground state.", "The ground state's band edges weren't searched for again with spin–orbit coupling, so its gap with that may be too wide.", "Without spin–orbit coupling, a wide gap in r²SCAN of an oxide of Bi is typically within about 10% of the measured edge of absorption."]}, "run_times": {"this_property": ["Our DFT code, r²SCAN single point (40 atoms, 24 k-points): 18 s on 4 vCPUs (AMD EPYC).", "Our DFT code, HSE06 single point with band energies (40 atoms, 18 k-points, bands at 3 k-points): 3.0 min on 16 vCPUs (AMD EPYC).", "Our DFT code, r²SCAN single point with band energies (40 atoms, 54 k-points, bands at 4 k-points): 22 s on 16 vCPUs (Intel Xeon).", "Our DFT code, r²SCAN DFPT Γ-point phonons, permittivity and Born charges with their ground state (40 atoms, 24 k-points, further k-points of its own for the field's response): 3.3 min on 16 vCPUs (AMD EPYC).", "pydefect, finite-size charge corrections, 22 runs: 2 to 3 s each on 4 vCPUs, summing to 53 s.", "Its runs, timed or not, include those on the perfect crystal, and the semilocal search for the defect's structures."]}}